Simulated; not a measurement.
{"series": "Ions by the loss of F from MCpF2, in the gas", "what_changes": "the central atom, M", "about": "These values are gathered from the members' own records, and the series may have further members that aren't given here. A pair of members is compared in the methods that have both. The methods disagree on it if two put it in opposite orders, each by more than any stated margin, and it's otherwise too close to tell if one is within that margin. Signs are counted likewise. A percentage is null where the mean size is within the margin. Agreement between methods doesn't show that they're right.", "quantities": [{"quantity": "the threshold at 0 K of dissociative attachment, with the electron on what is lost, in eV", "methods_and_checks": ["A threshold is the least energy that an electron has to bring for the parts at rest, with no barrier or resonance calculated, and a negative one means that the step gives out energy. Single points in PySCF, in a triple-zeta basis with diffuse functions (quadruple zeta for CCSD(T)), on ωB97X-D3(BJ) structures, with a shared spin–orbit shift and, unless the value is vertical, zero-point energy. A member may never have been made. Each ion has the lowest form that any start reached. Other isomers weren't searched for, and may lie lower. Thresholds of attachment aren't checked against measurements."], "members": [{"member": "e⁻ + TiCpF2 → TiCpF + F⁻", "ωB97M-V": 2.77, "PBE0-D3(BJ)": 2.79, "r²SCAN-D4": 2.98, "B2GP-PLYP-D3(BJ)": 2.78, "CCSD(T)": 2.92}, {"member": "e⁻ + ZrCpF2 → ZrCpF + F⁻", "ωB97M-V": 3.42, "PBE0-D3(BJ)": 3.3, "r²SCAN-D4": 3.37, "B2GP-PLYP-D3(BJ)": 3.33, "CCSD(T)": 3.39}, {"member": "e⁻ + HfCpF2 → HfCpF + F⁻", "note": "In ωB97M-V, HfCpF is a mixture of spins (⟨S²⟩ is 0.41, against 0.00 for a pure singlet), and no energy is corrected for that.", "ωB97M-V": 3.35, "PBE0-D3(BJ)": 3.46, "r²SCAN-D4": 3.62, "B2GP-PLYP-D3(BJ)": 3.44, "CCSD(T)": 3.43}, {"member": "e⁻ + MoCpF2 → MoCpF + F⁻", "note": "The methods disagree on the spin of MoCpF2: the doublet is lower in ωB97M-V, by up to 0.04 eV. The relaxed MoCpF2 is taken as the quartet in every method. ", "ωB97M-V": 1.48, "PBE0-D3(BJ)": 1.52, "r²SCAN-D4": 1.66, "B2GP-PLYP-D3(BJ)": 1.34, "CCSD(T)": 1.41}, {"member": "e⁻ + SiCpF2 → SiCpF + F⁻", "ωB97M-V": 0.8, "PBE0-D3(BJ)": 1.03, "r²SCAN-D4": 1.23, "B2GP-PLYP-D3(BJ)": 0.98, "CCSD(T)": 1.04}], "agreement": {"margin": 0.05, "all methods": {"on_each_member's_sign": {"agree": 5, "disagree": 0}, "on_each_pair's_order": {"agree": 9, "disagree": 1}}, "PBE0-D3(BJ) against ωB97M-V": {"on_each_member's_sign": {"agree": 5, "disagree": 0}, "on_each_pair's_order": {"agree": 9, "disagree": 1}, "mean_difference": 0.056, "mean_absolute_difference_as_percent_of_the_mean_size": 4.4, "mean_absolute_difference_in_changes_between_members_as_percent_of_their_mean_size": 11.1}, "r²SCAN-D4 against ωB97M-V": {"on_each_member's_sign": {"agree": 5, "disagree": 0}, "on_each_pair's_order": {"agree": 9, "disagree": 1}, "mean_difference": 0.208, "mean_absolute_difference_as_percent_of_the_mean_size": 9.6, "mean_absolute_difference_in_changes_between_members_as_percent_of_their_mean_size": 14.8}, "B2GP-PLYP-D3(BJ) against ωB97M-V": {"on_each_member's_sign": {"agree": 5, "disagree": 0}, "on_each_pair's_order": {"agree": 9, "disagree": 1}, "mean_difference": 0.01, "mean_absolute_difference_as_percent_of_the_mean_size": 4.3, "mean_absolute_difference_in_changes_between_members_as_percent_of_their_mean_size": 11.5}, "CCSD(T) against ωB97M-V": {"on_each_member's_sign": {"agree": 5, "disagree": 0}, "on_each_pair's_order": {"agree": 9, "disagree": 0, "too_close_to_tell": 1}, "mean_difference": 0.074, "mean_absolute_difference_as_percent_of_the_mean_size": 4.8, "mean_absolute_difference_in_changes_between_members_as_percent_of_their_mean_size": 11.3}}}, {"quantity": "the threshold at 0 K of dissociative ionisation, in eV", "methods_and_checks": ["A threshold is the least energy that an electron has to bring for the parts at rest, with no barrier or resonance calculated, and a negative one means that the step gives out energy. Single points in PySCF, in a triple-zeta basis with diffuse functions (quadruple zeta for CCSD(T)), on ωB97X-D3(BJ) structures, with a shared spin–orbit shift and, unless the value is vertical, zero-point energy. A member may never have been made. Each ion has the lowest form that any start reached. Other isomers weren't searched for, and may lie lower. The check that follows covers only the members that are marked as within it. On 16 measured thresholds of dissociative ionisation (of halomethanes, three hydrides and three carbonyls), ωB97M-V is off by a mean of 0.25 eV (2.1%), which passes the limit of 3% that was set beforehand, as do its trends."], "members": [{"member": "e⁻ + TiCpF2 → TiCpF⁺ + F + 2 e⁻", "ωB97M-V": 12.53, "PBE0-D3(BJ)": 12.42, "r²SCAN-D4": 12.69, "B2GP-PLYP-D3(BJ)": 12.55, "CCSD(T)": 12.72}, {"member": "e⁻ + ZrCpF2 → ZrCpF⁺ + F + 2 e⁻", "ωB97M-V": 12.69, "PBE0-D3(BJ)": 12.59, "r²SCAN-D4": 12.85, "B2GP-PLYP-D3(BJ)": 12.77, "CCSD(T)": 12.88}, {"member": "e⁻ + HfCpF2 → HfCpF⁺ + F + 2 e⁻", "ωB97M-V": 13.22, "PBE0-D3(BJ)": 13.08, "r²SCAN-D4": 13.31, "B2GP-PLYP-D3(BJ)": 13.23, "CCSD(T)": 13.3}, {"member": "e⁻ + MoCpF2 → MoCpF⁺ + F + 2 e⁻", "note": "The methods disagree on the spin of MoCpF2: the doublet is lower in ωB97M-V, by up to 0.04 eV. The relaxed MoCpF2 is taken as the quartet in every method. ", "ωB97M-V": 11.5, "PBE0-D3(BJ)": 11.32, "r²SCAN-D4": 11.5, "B2GP-PLYP-D3(BJ)": 11.35, "CCSD(T)": 11.44}, {"member": "e⁻ + SiCpF2 → SiCpF⁺ + F + 2 e⁻", "ωB97M-V": 12.43, "PBE0-D3(BJ)": 12.34, "r²SCAN-D4": 12.52, "B2GP-PLYP-D3(BJ)": 12.62, "CCSD(T)": 12.71}], "agreement": {"margin": 0.05, "all methods": {"on_each_member's_sign": {"agree": 5, "disagree": 0}, "on_each_pair's_order": {"agree": 9, "disagree": 1}}, "PBE0-D3(BJ) against ωB97M-V": {"on_each_member's_sign": {"agree": 5, "disagree": 0}, "on_each_pair's_order": {"agree": 10, "disagree": 0}, "mean_difference": -0.124, "mean_absolute_difference_as_percent_of_the_mean_size": 1.0, "mean_absolute_difference_in_changes_between_members_as_percent_of_their_mean_size": 5.9}, "r²SCAN-D4 against ωB97M-V": {"on_each_member's_sign": {"agree": 5, "disagree": 0}, "on_each_pair's_order": {"agree": 10, "disagree": 0}, "mean_difference": 0.1, "mean_absolute_difference_as_percent_of_the_mean_size": 0.8, "mean_absolute_difference_in_changes_between_members_as_percent_of_their_mean_size": 10.5}, "B2GP-PLYP-D3(BJ) against ωB97M-V": {"on_each_member's_sign": {"agree": 5, "disagree": 0}, "on_each_pair's_order": {"agree": 9, "disagree": 1}, "mean_difference": 0.03, "mean_absolute_difference_as_percent_of_the_mean_size": 0.7, "mean_absolute_difference_in_changes_between_members_as_percent_of_their_mean_size": 20.3}, "CCSD(T) against ωB97M-V": {"on_each_member's_sign": {"agree": 5, "disagree": 0}, "on_each_pair's_order": {"agree": 9, "disagree": 0, "too_close_to_tell": 1}, "mean_difference": 0.136, "mean_absolute_difference_as_percent_of_the_mean_size": 1.3, "mean_absolute_difference_in_changes_between_members_as_percent_of_their_mean_size": 21.4}}}, {"quantity": "the threshold at 0 K of dissociative attachment, with the electron on what remains, in eV", "methods_and_checks": ["A threshold is the least energy that an electron has to bring for the parts at rest, with no barrier or resonance calculated, and a negative one means that the step gives out energy. Single points in PySCF, in a triple-zeta basis with diffuse functions (quadruple zeta for CCSD(T)), on ωB97X-D3(BJ) structures, with a shared spin–orbit shift and, unless the value is vertical, zero-point energy. A member may never have been made. Each ion has the lowest form that any start reached. Other isomers weren't searched for, and may lie lower. Thresholds of attachment aren't checked against measurements."], "members": [{"member": "e⁻ + TiCpF2 → TiCpF⁻ + F", "note": "The doublet of TiCpF⁻ lies too close to its quartet to be sure of its spin.", "ωB97M-V": 5.82, "PBE0-D3(BJ)": 5.52, "r²SCAN-D4": 5.7, "B2GP-PLYP-D3(BJ)": 5.83, "CCSD(T)": 5.87}, {"member": "e⁻ + ZrCpF2 → ZrCpF⁻ + F", "note": "The methods disagree on the spin of ZrCpF⁻: the doublet is lower in ωB97M-V, by up to 0.08 eV. The relaxed ZrCpF⁻ is taken as the quartet in every method.", "ωB97M-V": 6.27, "PBE0-D3(BJ)": 5.89, "r²SCAN-D4": 5.99, "B2GP-PLYP-D3(BJ)": 6.2, "CCSD(T)": 6.16}, {"member": "e⁻ + HfCpF2 → HfCpF⁻ + F", "ωB97M-V": 6.16, "PBE0-D3(BJ)": 6.12, "r²SCAN-D4": 6.38, "B2GP-PLYP-D3(BJ)": 6.17, "CCSD(T)": 6.06}, {"member": "e⁻ + MoCpF2 → MoCpF⁻ + F", "note": "The methods disagree on the spin of MoCpF2: the doublet is lower in ωB97M-V, by up to 0.04 eV. The relaxed MoCpF2 is taken as the quartet in every method. Its own record has more doubts.", "ωB97M-V": 4.28, "PBE0-D3(BJ)": 4.35, "r²SCAN-D4": 4.52, "B2GP-PLYP-D3(BJ)": 4.09, "CCSD(T)": 4.05}, {"member": "e⁻ + SiCpF2 → SiCpF⁻ (rearranged) + F", "note": "SiCpF⁻ has 2 stretched or broken Si–C bonds (2.73, 3.47 Å). So this value isn't comparable with an intact ion's.", "ωB97M-V": 4.16, "PBE0-D3(BJ)": 4.08, "r²SCAN-D4": 4.24, "B2GP-PLYP-D3(BJ)": 4.23, "CCSD(T)": 4.25}], "agreement": {"margin": 0.05, "all methods": {"on_each_member's_sign": {"agree": 5, "disagree": 0}, "on_each_pair's_order": {"agree": 8, "disagree": 2}}, "PBE0-D3(BJ) against ωB97M-V": {"on_each_member's_sign": {"agree": 5, "disagree": 0}, "on_each_pair's_order": {"agree": 9, "disagree": 1}, "mean_difference": -0.146, "mean_absolute_difference_as_percent_of_the_mean_size": 3.3, "mean_absolute_difference_in_changes_between_members_as_percent_of_their_mean_size": 19.0}, "r²SCAN-D4 against ωB97M-V": {"on_each_member's_sign": {"agree": 5, "disagree": 0}, "on_each_pair's_order": {"agree": 9, "disagree": 1}, "mean_difference": 0.028, "mean_absolute_difference_as_percent_of_the_mean_size": 3.5, "mean_absolute_difference_in_changes_between_members_as_percent_of_their_mean_size": 22.6}, "B2GP-PLYP-D3(BJ) against ωB97M-V": {"on_each_member's_sign": {"agree": 5, "disagree": 0}, "on_each_pair's_order": {"agree": 8, "disagree": 1, "too_close_to_tell": 1}, "mean_difference": -0.034, "mean_absolute_difference_as_percent_of_the_mean_size": 1.3, "mean_absolute_difference_in_changes_between_members_as_percent_of_their_mean_size": 9.8}, "CCSD(T) against ωB97M-V": {"on_each_member's_sign": {"agree": 5, "disagree": 0}, "on_each_pair's_order": {"agree": 9, "disagree": 1}, "mean_difference": -0.06, "mean_absolute_difference_as_percent_of_the_mean_size": 2.2, "mean_absolute_difference_in_changes_between_members_as_percent_of_their_mean_size": 13.1}}}]}